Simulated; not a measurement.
{"formula": "Ba2P2TeO9", "space_group": "P-1", "property": "surface energy and band edges", "of": {"face": "(0 0 1)", "termination": "Te, with O at 0.13 Å beneath it as cut"}, "method": {"name": "r²SCAN on a slab, with HSE06 for the band edges that are marked so", "program": "dft", "known_error": "In our tests on ten faces, ionisation energies were on average 0.4 eV off in HSE06 and 0.8 in r²SCAN, and up to 1.1 and 1.7 too low (MgO), and seven faces' affinities 0.3 and 0.4 eV off on average, and up to 0.9 and 1.2; the surface energy is untested."}, "notes": ["The band edges are the crystal's own, and leave out the face's states in the gap.", "The cut breaks 8.0 Te–O (2.14 to 2.18 Å) and 4.0 Ba–O (2.71 Å) bonds per nm², for the two new faces together.", "The slab is bare and stoichiometric. A learned potential (PET-OMat) chose its cut and starting positions, from which r²SCAN relaxed it, with its middle held. A reconstruction may have been missed.", "The values leave out spin–orbit coupling.", "The remaining notes are on the crystal's structure and ground state.", "The gap in r²SCAN is typically 20 to 30% too narrow, by our tests."], "structure": {"cell": {"a": 6.955, "b": 7.407, "c": 8.934, "alpha": 76.84, "beta": 80.1, "gamma": 75.66}, "sites": [["Ba", "2i", 0.1027, 0.3834, 0.2434], ["Ba", "2i", 0.3673, 0.8052, 0.4173], ["P", "2i", 0.1381, 0.1213, 0.6463], ["P", "2i", 0.3775, 0.5193, 0.8172], ["Te", "2i", 0.3525, 0.8883, 0.9555], ["O", "2i", 0.0366, 0.7083, 0.3494], ["O", "2i", 0.0687, 0.9352, 0.6745], ["O", "2i", 0.199, 0.5261, 0.94], ["O", "2i", 0.2767, 0.1104, 0.7763], ["O", "2i", 0.2799, 0.149, 0.4942], ["O", "2i", 0.3302, 0.5211, 0.6568], ["O", "2i", 0.3792, 0.0726, 0.0998], ["O", "2i", 0.4476, 0.6544, 0.1439], ["O", "2i", 0.4688, 0.6999, 0.8051]], "relaxed_in": "r²SCAN", "starting_structure": "a calculated one from the Materials Project", "slab": {"atoms": 84, "thickness_A": 25.9, "surface_cell": {"a": 6.95, "b": 7.41, "gamma": 75.7}}}, "values": {"surface_energy_J_per_m2": 0.55, "ionisation_energy_eV": 6.22, "electron_affinity_eV": 2.07, "ionisation_energy_hse06_eV": 6.92, "electron_affinity_hse06_eV": 1.76, "gap_at_face_eV": 3.57, "empty_surface_states_below_conduction_bottom_eV": 0.59, "tensile_surface_stress_averaged_over_directions_N_per_m": -0.3, "outer_atoms_move_out_from_slab_middle_A": {"Te": -0.29}}, "ground_state": {"method": "r²SCAN", "program": "dft", "energy_above_hull_meV_per_atom": 0, "magnetic_order": "none"}, "notes_on_the_results": {"notes": ["Another cut of this face gives 0.65 J/m²."]}, "run_times": {"this_property": ["The learned potential PET-OMat, first guess at the structure, which DFT may not use (28 atoms): 13 s on 4 vCPUs (AMD EPYC).", "The learned potential PET-OMat, screening and relaxations of candidate slabs, 3 runs (at most 128 atoms): from 2.6 min (1 face) to 19 min (15 faces) on 16 vCPUs, summing to 26 min.", "r²SCAN relaxation in a fixed cell, 8 runs (cell with vacuum): from 31 s (56 atoms, 6 k-points, 9 steps) to 77 s (84 atoms, 6 k-points, 12 steps) on 16 vCPUs (AMD EPYC), summing to 6.5 min.", "r²SCAN single point, 13 runs: from 9 s (28 atoms, 36 k-points) to 44 s (84 atoms, 9 k-points, cell with vacuum) on 16 vCPUs (AMD EPYC), summing to 4.7 min.", "r²SCAN single point (28 atoms, 24 k-points): 19 s on 4 vCPUs (AMD EPYC).", "r²SCAN single point with band energies, 4 runs (84 atoms, cell with vacuum): from 69 s to 1.7 min (both of those: 9 k-points, bands at 20 k-points) on 16 vCPUs (AMD EPYC), summing to 5.7 min.", "r²SCAN single point with band energies (28 atoms, 18 k-points, bands at 1 k-point): 15 s on 4 vCPUs (AMD EPYC).", "HSE06 single point with band energies (28 atoms, 18 k-points, bands at 3 k-points): 31 s on 16 vCPUs (AMD EPYC).", "HSE06 single point, 3 runs (56 atoms, 4 k-points, cell with vacuum): 22 to 28 min each on 16 vCPUs (AMD EPYC), summing to 77 min.", "Together these used 32 vCPU-hours.", "These runs were for 4 cuts of its faces together."]}}